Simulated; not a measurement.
{"molecule": "FeH2", "what": "The cross section and rate for the ionisation of iron dihydride by electrons, with its polarisability, in the gas", "formula": "H2Fe", "about": "Each species is calculated as one molecule in vacuum, in its lowest form found. Molecules are chosen to fill series, and some have never been made.", "series": ["The ions of MH2, in the gas", "The ions of FeX2, in the gas", "The ions of FeCp₂₋ₙHₙ, in the gas", "The ions of FeH2(CO)ₙ, in the gas"], "method": {"structure": "The lowest form found of the neutral, a quintet, from starts that the learned potential OrbMol-v2 proposed. It was relaxed in ωB97X-D3(BJ), in PySCF.", "cross_section": "The binary-encounter-Bethe (BEB) model of Kim and Rudd (Phys. Rev. A 50, 3954), a formula with no fitted constant, on the binding and kinetic energies of Hartree–Fock orbitals from PySCF 2.15.1. Those are in def2-TZVP. The level with the largest share (100%) of the orbital that ωB97X-D3(BJ)'s ion lacks is moved to ωB97M-V's vertical ionisation energy, as is any that lies above that, and the others keep Hartree–Fock's energies, which are often too deep. The rates depend strongly on those levels, so they're rougher than the peak. It's the total over all the ions that a collision gives, but leaves out excitation followed by autoionisation. Orbitals of like energies are listed together. Atoms beyond Ne have that basis uncontracted, and SBKJC core potentials, after Huo and Kim (Chem. Phys. Lett. 319, 576). Ionisation from those cores is left out.", "on_G₀W₀'s_levels": "The same sum, on ωB97X-D3(BJ)'s orbitals in that basis, with their binding energies from PySCF's G₀W₀ (density-fitted, by analytic continuation), and with no level moved. Each estimates a band of the photoelectron spectrum, without spin–orbit coupling, though beyond about 20 eV a real band often breaks up into satellites. Levels that DFT puts deeper than 40 eV only keep DFT's energies, and are marked so. A level's make-up is Löwdin's, in the free atoms' orbitals. Each spin has levels of its own, which only roughly stand for the ion's multiplets.", "dipole_and_polarisability": "ωB97M-V without its VV10 term, in PySCF, with all electrons in x2c-TZVPPall and diffuse functions. The polarisability is the electronic part alone, from the dipole in small static fields."}, "checks_against_measurements": ["On 1 measured peak cross section of a transition metal's compound, BEB on Hartree–Fock's levels is off by 0.30 Å² (2.0%), but that is too few to judge. BEB on G₀W₀'s levels is off by 9.7%.", "The rates, and the cross sections away from the peak, aren't checked.", "On 23 measured first photoelectron bands of transition metals' compounds (mostly closed shells), G₀W₀ is off by a mean of 0.25 eV (2.6%) and at most 0.7 eV, which passes the limit of 5% that was set beforehand. Their deeper levels aren't checked.", "On 16 measured polarisabilities (of hydrides, halides, three metallocenes and OsO4), ωB97M-V is off by a mean of 0.31 Å³ (3.6%), which passes the limit of 6% that was set beforehand, as do its trends. It had no case like this one, so this counts as unchecked."], "vertical_ionisation_energy_eV": {"ωB97M-V": 10.05, "PBE0-D3(BJ)": 9.83, "r²SCAN-D4": 9.69, "B2GP-PLYP-D3(BJ)": 9.92, "CCSD(T)": 10.03}, "Hartree–Fock_orbitals_[binding_eV,kinetic_eV,electrons]": [[10.1, 15.3, 1], [10.6, 15.6, 1, "moved to the ionisation energy"], [11.7, 24.4, 1], [12.5, 17.7, 1], [13.0, 182.7, 1], [16.9, 194.2, 1], [18.2, 197.4, 1], [18.9, 194.0, 3], [67.6, 102.6, 1], [69.6, 103.1, 2], [80.7, 104.9, 2], [82.7, 106.5, 1], [110.5, 55.9, 1], [120.9, 56.9, 1]], "BEB_cross_section_Å²": {"12 eV": 0.38, "15 eV": 1.2, "20 eV": 2.33, "30 eV": 3.66, "50 eV": 4.47, "70 eV": 4.53, "100 eV": 4.34, "200 eV": 3.52, "500 eV": 2.21, "1000 eV": 1.4}, "its_peak": {"eV": 63, "Å²": 4.54}, "BEB_rate_coefficient_for_Maxwellian_electrons_m³_per_s": {"kT = 2 eV": {"value": 1.9e-16, "with_the_methods'_highest_and_lowest_ionisation_energies": [1.9e-16, 2.1e-16]}, "kT = 3 eV": {"value": 1.5e-15, "with_the_methods'_highest_and_lowest_ionisation_energies": [1.5e-15, 1.6e-15]}, "kT = 5 eV": {"value": 8.5e-15, "with_the_methods'_highest_and_lowest_ionisation_energies": [8.5e-15, 8.9e-15]}, "kT = 10 eV": {"value": 3.8e-14, "with_the_methods'_highest_and_lowest_ionisation_energies": [3.8e-14, 4e-14]}}, "on_G₀W₀'s_levels": {"G₀W₀_levels_[binding_eV,kinetic_eV,electrons,make-up]": [[10.1, 16.0, 2, "96% H 1s"], [10.3, 184.8, 1, "100% Fe 3d"], [11.4, 46.3, 1, "50% Fe 4s, 36% H 1s"], [12.3, 31.8, 1, "55% H 1s, 27% Fe 4s"], [13.1, 193.7, 1, "100% Fe 3d"], [14.3, 198.6, 3, "100% Fe 3d"], [15.0, 155.0, 1, "83% Fe 3d"], [62.3, 102.9, 3, "100% Fe 3p", "DFT's"], [67.4, 104.4, 2, "100% Fe 3p", "DFT's"], [68.7, 105.5, 1, "99% Fe 3p", "DFT's"], [97.9, 55.8, 1, "99% Fe 3s", "DFT's"], [103.0, 56.5, 1, "99% Fe 3s", "DFT's"]], "BEB_cross_section_Å²": {"12 eV": 0.399, "15 eV": 1.22, "20 eV": 2.43, "30 eV": 3.81, "50 eV": 4.72, "70 eV": 4.87, "100 eV": 4.76, "200 eV": 3.98, "500 eV": 2.55, "1000 eV": 1.62}, "its_peak": {"eV": 72, "Å²": 4.87}, "BEB_rate_coefficient_for_Maxwellian_electrons_m³_per_s": {"kT = 2 eV": 2e-16, "kT = 3 eV": 1.5e-15, "kT = 5 eV": 8.9e-15, "kT = 10 eV": 4e-14}, "agreement": "Its first level, at 10.07 eV, is within 1% of ωB97M-V's vertical ionisation energy. Its peak is 7% above that on Hartree–Fock's levels, and its rate at kT = 3 eV is 3% above theirs."}, "in_ωB97M-V": {"dipole_moment_D": 0.01, "mean_polarisability_Å³": 5.07}, "atoms_in_ωB97X-D3(BJ)_Å": "Fe 0.000 0.000 0.000; H -0.765 0.923 1.142; H 0.765 -0.927 -1.139", "run_times": ["ωB97X-D3(BJ) relaxations of a neutral species, with its vibrations, and its single points in four functionals and with spin–orbit coupling, and its ions at that structure, its Hartree–Fock orbitals and its dipole in small fields, in PySCF (3 atoms): 174 s on 4 vCPUs (AMD EPYC).", "ωB97X-D3(BJ) single points of a neutral and its cation, with the neutral's Hartree–Fock orbitals and G0W0 levels, in PySCF (3 atoms): 13 s on 4 vCPUs (AMD EPYC)."]}